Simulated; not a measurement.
{"material": "amorphous Ge₄₀Se₆₀", "family": "infrared chalcogenide glasses", "design": {"base": "Se", "second": "Ge", "second_percent": 40, "third": null, "third_percent": 0, "fourth": null, "fourth_percent": 0}, "nominal_atomic_percent": {"Ge": 40.0, "Se": 60.0}, "method": "One cell of this glass, which learned potentials quenched from the melt and DFT then relaxed. One cell's values scatter about the glass's. The melts were cooled under a load, which was chosen to bring six trial glasses near their measured densities. So fast a quench leaves more disorder than a real glass has, and the composition may really crystallise or unmix. VASP then calculated the cells in r²SCAN+rVV10 at one k-point, without spin. A cell counts as relaxed if no force is over 0.15 eV/Å. A learned potential proposes how the ions follow a strain or a field, and directions in which it slides are pinned. That can leave one cell's modulus a fifth too high. The moduli are Voigt's averages, an upper bound. Neighbours are counted within 0.4 Å of the sum of their covalent radii but not across four-membered rings, and their means are over the atoms. The mean bond length averages each kind of bond's median. The formation energy is from the elements' crystals and molecules, whose runs had their own cutoff and k-meshes, with no correction. The electrons' responses are plain r²SCAN's. The spectrum is of independent electrons on a finer mesh, with the empty bands raised by HSE06's shift. Tauc's line is fitted where α is 100,000 to 400,000 per cm. The index is at 1550 nm, from that spectrum alone. The index leaves out the defects' absorption, below the Tauc gap or under 0.25 eV in r²SCAN. A nearly gapless cell's index can be a fifth from the others'.", "check_against_measurements": {"summary": "Against measurements on chalcogenide films and glasses, this method's mean error, and its root-mean-square error in a change, were: density 3% low and 4% (32 cases, and 1 with no value); Young's modulus 14% low and 20% (32 cases); index 7% high and 11% (18 cases); dielectric constant κ 4% high and 24% (8 cases, and 2 with no value); Tauc gap 22% low and 29% (27 cases). Over amorphous materials of all sorts, they were 1% high and 2% for 50 bond lengths, and 1% high and 13% for 53 coordination numbers. Between like materials the Tauc gap did no better than predicting no change. There were too few cases to judge dielectric constant κ. No formation energy or thermal conductivity was compared.", "properties": {"density": {"bar": "met", "least_change_taken_as_resolved": "10%"}, "Young's modulus": {"bar": "missed, with an error in a change of 20%, against a bar of 13% and 44% for predicting no change", "least_change_taken_as_resolved": "22%"}, "refractive index": {"bar": "missed, with an error in a change of 11%, against a bar of 3.5% and 22% for predicting no change", "least_change_taken_as_resolved": "13%"}, "mean bond length": {"bar": "missed, with an error in a change of 2.7% among films, against a bar of 2% and 22% for predicting no change", "least_change_taken_as_resolved": "4%"}, "mean coordination number": {"bar": "missed, with an error in a change of 13% (15% among films), against a bar of 10% and 69% for predicting no change", "least_change_taken_as_resolved": "17%"}}, "failed": {"Tauc gap, between like materials": "an error in a change of 29%, against a bar of 9% and 24% for predicting no change"}}, "atoms_in_the_cell": {"Ge": 40, "Se": 60}, "density_g_per_cm3": 4.536, "youngs_modulus_gpa": 24.637, "mean_coordination": 2.8, "mean_bond_length_angstrom": 2.41, "formation_energy_ev_per_atom": -0.175, "static_dielectric_constant": 13.719, "refractive_index": 2.882, "tauc_gap_ev": 1.209, "bulk_modulus_gpa": 18.504, "shear_modulus_gpa": 9.638, "electronic_dielectric_constant": 7.946, "hse06_gap_between_levels_at_gamma_ev": 1.46, "failures": [], "structure_from_the_learned_potential": {"cubic_cell_side_angstrom": 14.097, "positions_angstrom": {"Ge": [[4.11, 8.984, 9.073], [7.69, 12.206, 1.905], [8.915, 2.512, 11.493], [13.217, 13.72, 7.229], [4.978, 7.159, 5.87], [13.496, 3.411, 0.685], [9.67, 2.663, 6.366], [10.991, 10.026, 10.032], [1.694, 5.597, 11.936], [1.114, 7.362, 8.655], [1.061, 10.409, 0.739], [5.497, 12.176, 8.061], [8.811, 6.435, 0.647], [8.717, 4.756, 4.0], [6.129, 2.889, 9.307], [7.558, 8.713, 3.301], [12.507, 10.607, 5.281], [12.256, 12.38, 9.863], [0.796, 2.217, 11.102], [13.617, 13.271, 13.195], [0.66, 6.746, 1.13], [4.873, 1.265, 13.395], [9.326, 7.839, 12.076], [3.373, 0.328, 6.648], [2.761, 6.154, 4.087], [11.193, 12.854, 2.719], [6.991, 13.52, 10.966], [4.81, 10.026, 1.429], [9.326, 6.534, 5.744], [12.386, 2.142, 11.575], [1.608, 3.097, 5.434], [9.5, 1.755, 3.107], [4.458, 13.398, 2.547], [13.342, 13.614, 1.571], [1.734, 1.328, 8.603], [12.354, 8.196, 7.356], [10.58, 5.612, 9.053], [5.16, 4.192, 12.277], [2.35, 2.42, 3.08], [7.571, 10.096, 9.971]], "Se": [[14.078, 8.93, 5.908], [7.218, 4.491, 10.998], [13.039, 5.334, 1.978], [7.081, 0.464, 13.106], [3.419, 2.824, 7.043], [0.978, 5.128, 9.773], [11.058, 13.589, 8.112], [7.207, 8.087, 5.664], [9.612, 7.886, 2.39], [3.334, 13.934, 0.482], [13.765, 12.664, 5.217], [10.909, 3.028, 9.875], [13.948, 2.009, 7.044], [4.004, 6.249, 12.132], [9.726, 12.78, 0.839], [5.65, 7.905, 2.15], [0.949, 5.391, 5.439], [7.316, 7.657, 13.342], [5.752, 13.961, 6.568], [10.764, 9.921, 6.793], [12.782, 8.251, 9.675], [1.094, 12.252, 2.254], [0.218, 8.752, 2.25], [4.805, 13.02, 10.21], [7.687, 2.644, 4.764], [11.491, 2.667, 13.773], [2.879, 0.265, 4.149], [2.15, 8.825, 10.331], [3.133, 9.735, 13.866], [1.42, 0.065, 12.106], [0.282, 7.199, 12.932], [13.967, 1.747, 2.435], [10.899, 3.613, 4.284], [4.109, 11.187, 3.356], [10.388, 5.922, 13.019], [5.151, 3.344, 0.391], [4.29, 2.242, 11.11], [8.669, 4.813, 7.496], [8.768, 8.003, 9.727], [7.967, 1.125, 9.526], [13.784, 10.905, 12.944], [10.275, 13.974, 4.566], [3.178, 8.36, 4.902], [7.856, 10.97, 3.918], [6.665, 0.141, 2.65], [8.008, 4.484, 1.695], [4.662, 6.805, 8.197], [8.541, 11.73, 11.442], [2.776, 5.846, 1.713], [1.378, 3.497, 13.253], [12.054, 5.871, 7.026], [11.665, 13.856, 11.838], [3.817, 10.657, 7.377], [11.652, 10.558, 3.077], [6.445, 11.18, 0.186], [10.774, 9.638, 12.497], [4.836, 5.115, 4.665], [5.504, 9.5, 10.915], [0.428, 12.925, 9.029], [7.624, 11.171, 7.877]]}}, "structure_relaxed_by_dft": {"cubic_cell_side_angstrom": 14.092, "positions_angstrom": {"Ge": [[4.2, 9.022, 8.959], [7.622, 12.173, 1.918], [8.74, 2.594, 11.507], [13.235, 13.861, 7.424], [4.905, 7.146, 5.69], [13.555, 3.141, 0.75], [9.782, 2.619, 6.367], [11.142, 10.087, 10.178], [1.925, 5.58, 11.683], [1.201, 7.428, 8.517], [0.978, 10.332, 0.854], [5.577, 12.267, 8.108], [8.772, 6.35, 0.597], [8.866, 4.768, 4.0], [6.376, 2.92, 8.788], [7.533, 8.612, 3.225], [12.498, 10.695, 5.377], [12.354, 12.442, 10.085], [0.577, 2.218, 11.253], [13.56, 13.325, 13.4], [0.542, 6.519, 1.011], [4.612, 1.197, 13.002], [9.38, 7.805, 12.051], [3.344, 0.492, 6.923], [2.659, 6.0, 3.945], [11.1, 12.739, 2.749], [7.053, 13.534, 11.035], [4.747, 10.036, 1.474], [9.477, 6.536, 5.823], [12.223, 2.321, 11.928], [1.453, 2.957, 5.41], [9.49, 1.681, 3.157], [4.434, 13.425, 2.762], [13.279, 13.502, 1.777], [1.696, 1.725, 8.859], [12.416, 8.282, 7.409], [10.672, 5.588, 9.148], [5.206, 4.234, 11.782], [2.102, 2.039, 3.013], [7.694, 10.129, 9.902]], "Se": [[0.011, 9.025, 5.922], [7.313, 4.574, 10.609], [12.855, 5.243, 1.857], [7.04, 0.486, 13.12], [3.302, 3.001, 6.974], [1.005, 5.18, 9.562], [11.095, 13.52, 8.293], [7.163, 7.973, 5.574], [9.614, 7.811, 2.337], [3.288, 0.193, 0.926], [13.723, 12.769, 5.391], [10.909, 3.024, 9.989], [13.786, 2.16, 7.239], [4.17, 6.375, 11.663], [9.656, 12.774, 0.862], [5.614, 7.873, 2.049], [0.853, 5.311, 5.32], [7.336, 7.644, 13.275], [5.751, 0.09, 6.749], [10.768, 9.943, 6.869], [12.935, 8.285, 9.702], [0.956, 12.058, 2.482], [0.08, 8.55, 2.146], [4.874, 12.951, 10.289], [7.759, 2.703, 4.835], [11.192, 2.633, 14.046], [2.845, 0.124, 4.444], [2.22, 8.922, 10.189], [3.064, 9.739, 13.927], [1.373, 0.225, 12.433], [0.424, 7.073, 12.792], [13.666, 1.5, 2.88], [10.997, 3.5, 4.301], [4.07, 11.149, 3.431], [10.362, 5.82, 12.964], [5.276, 3.415, 13.967], [4.402, 2.554, 10.291], [8.838, 4.812, 7.523], [8.918, 8.028, 9.657], [8.075, 1.028, 9.526], [13.768, 10.97, 13.035], [10.155, 13.835, 4.603], [3.065, 8.257, 4.684], [7.778, 10.862, 3.879], [6.684, 0.073, 2.834], [7.956, 4.46, 1.756], [4.59, 6.82, 8.034], [8.594, 11.695, 11.467], [2.676, 5.61, 1.6], [1.933, 3.513, 12.79], [12.013, 5.971, 6.994], [11.639, 13.929, 12.007], [3.969, 10.717, 7.279], [11.54, 10.467, 3.228], [6.297, 11.269, 0.19], [10.891, 9.533, 12.587], [4.788, 5.074, 4.549], [5.626, 9.477, 10.801], [0.491, 13.106, 9.223], [7.713, 11.265, 7.835]]}}, "run_times": ["melt and quench on a learned NEP in LAMMPS, and an anneal on PET-MAD-S 1.6, 6 runs (100 atoms): 774 to 871 s each on 4 vCPUs (AMD EPYC, Intel Xeon).", "r²SCAN+rVV10 relaxation in VASP, 6 runs (100 atoms): 410 to 1,213 s each on 16 vCPUs (AMD EPYC, Intel Xeon).", "r²SCAN response to a field in VASP, 4 runs (100 atoms): 909 to 3,490 s each on 16 vCPUs (AMD EPYC, Intel Xeon).", "r²SCAN+rVV10 force constants in VASP, 4 runs (100 atoms): 427 to 742 s each on 16 vCPUs (AMD EPYC, Intel Xeon).", "r²SCAN+rVV10 elastic constants in VASP, 6 runs (100 atoms): 644 to 2,364 s each on 16 vCPUs (AMD EPYC, Intel Xeon).", "HSE06 levels in VASP, 4 runs (100 atoms): 181 to 262 s each on 16 vCPUs (AMD EPYC, Intel Xeon).", "r²SCAN optical spectrum in VASP, 4 runs (100 atoms): 479 to 641 s each on 16 vCPUs (AMD EPYC, Intel Xeon)."]}